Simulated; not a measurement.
{"formula": "Ag3PO4", "space_group": "P-43n", "property": "vacancy", "of": {"defect": "O vacancy", "charge": 0}, "method": {"name": "r²SCAN supercell, relaxed in a fixed cell", "program": "dft", "known_error": "In 25 pure metals the vacancy's energy was 0.3 eV from the measured one on average and up to 1.1 eV off, and O's in twelve oxides 0.8 eV and up to 1.9; no alloy or metallic compound was checked, and of magnetic compounds only two oxides, whose O vacancies were 0.3 and 0.9 eV too high."}, "notes": ["It is in a supercell of 64 atoms that repeats every 10.4 Å.", "In the compound the chemical potential of O is at most its element's, and wherever it is lower, the vacancy costs less by as much.", "Only the neutral defect was calculated, though in a crystal with a gap a charged one may cost less.", "The remaining notes are on the crystal's structure and ground state.", "A real form can lie above another if it is made at high pressure or temperature. DFT can also misrank two forms, as r²SCAN puts rutile above anatase, and hcp Co above bcc.", "r²SCAN puts Cu's and Ag's filled d levels too high, so such a compound's gap is typically 0.8 to 1.5 eV too narrow, and can close."], "caution": "The crystal's structure or ground state is in some doubt; see the notes after the results.", "values": {"formation_energy_with_its_atom_put_in_its_element_eV": 3.29, "the_same_with_no_atom_moved_eV": 4.01, "element_as": "O₂ molecules", "change_of_net_moment_muB": 0.0}, "structure": {"cell": {"a": 6.019}, "sites": [["Ag", "6c", 0.25, 0.5, 0], ["P", "2a", 0, 0, 0], ["O", "8e", 0.1488, 0.1488, 0.1488]], "relaxed_in": "r²SCAN", "starting_structure": "a measured one from the Crystallography Open Database"}, "ground_state": {"method": "r²SCAN", "program": "dft", "energy_above_hull_meV_per_atom": 12, "magnetic_order": "none"}, "notes_on_the_results": {"notes": ["Relaxing moves the nearest atom, P, by 0.13 Å inwards. The distances that shorten by 0.4 Å or more, to under 3.6 Å, are 3 Ag–Ag from 3.69 to 2.87 Å, 3 Ag–P from 3.36 to 2.75 Å and 3 Ag–O from 3.32 to 2.75 Å.", "The crystal's gap in r²SCAN is 0.59 eV, and the vacancy leaves no level deep in it, and no free electrons or holes. Its filled levels lie in the valence band or near it, so any electrons that it frees lie that low, which doesn't rule out a deep donor.", "The vacancy is set against the supercell relaxed without it, which lies 0.13 eV under the undistorted crystal. A learned potential (PET-OMat) finds the crystal itself ready to distort, as DFT does, so DFT started from the undistorted crystal. Other minima weren't looked for, and one may be lower.", "The remaining notes are on the crystal's structure and ground state.", "The crystal lies 12 meV per atom above another structure of this formula, one built by analogy with a form of Ag₃VO₄, in space group C2/c."]}, "run_times": {"this_property": ["The learned potential PET-OMat, relaxations of a supercell with a vacancy (63 atoms, 1 defect position): 1.7 min on 16 vCPUs (AMD EPYC).", "r²SCAN relaxation in a fixed cell, 2 runs (3×3×3 k-mesh): 37 s (64 atoms, 6 steps) and 54 s (63 atoms, 9 steps) on 16 vCPUs (AMD EPYC).", "r²SCAN single point, 5 runs: from 18 s (63 atoms, 3×3×3 k-mesh) to 55 s (63 atoms, 4×4×4 k-mesh) on 16 vCPUs (AMD EPYC), summing to 3.3 min.", "r²SCAN single point (16 atoms, 108 k-points): 7 s on 4 vCPUs (AMD EPYC).", "Together these used 1.7 vCPU-hours.", "Its runs, timed or not, include those on the perfect crystal, but not any shared ones behind its element's energy."]}}